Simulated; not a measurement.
{"formula": "UAs2", "space_group": "P4/nmm", "property": "surface energy and work function", "of": {"face": "(0 0 1)", "termination": "As, with U at 0.65 Å beneath it as cut"}, "method": {"name": "r²SCAN on a slab", "program": "dft", "known_error": "In our r²SCAN tests on four faces of Fe and Ni, work functions were 0.25 to 1.0 eV too low, and Fe's mean surface energy matched measurement; other magnets' are untested."}, "notes": ["The slab was started in the crystal's magnetic order, and no other was tried at the face.", "Its f electrons can settle in other orbitals than the crystal's, which isn't checked directly. In our tests that moved a metal's surface energy by about 0.1 J/m², and made an oxide's far too high.", "The surface stress is rough: in our test on one face of a metal, it went from 0.8 to 1.9 N/m with the mesh and the thickness.", "The moments are sizes, for each element's outermost atoms, however deep those lie. Each is within a sphere whose radius is about 0.4 of its atom's shortest bond, so a change in that bond at the face changes the value by that alone.", "The cut breaks 12.6 U–As (2.95 Å) bonds per nm², for the two new faces together.", "The slab is bare and stoichiometric. A learned potential (PET-OMat) chose its cut and starting positions, from which r²SCAN relaxed it. A reconstruction may have been missed, and no other thickness was tried.", "The values leave out spin–orbit coupling.", "The remaining notes are on the crystal's structure and ground state.", "A partly filled 5f shell has several states in r²SCAN, and a calculation can end in one that is up to 0.1 eV per atom above the lowest, with another gap and another ranking of the magnetic orders. In our tests, r²SCAN's volumes for metals with moments on uranium ran from 4% too small to 7% too large.", "DFT can miss strong correlation in the 5f bands of uranium, so the real states at the Fermi level may be quite different.", "r²SCAN can give a metal moments that are too large, or that the real one lacks, and can choose the wrong order."], "caution": "Some of these results are doubtful; see the notes after them.", "structure": {"origin_choice": 2, "cell": {"a": 3.987, "c": 8.269}, "sites": [["U", "2c", 0.25, 0.25, 0.2823], ["As", "2a", 0.75, 0.25, 0], ["As", "2c", 0.25, 0.25, 0.6387]], "relaxed_in": "r²SCAN", "starting_structure": "a measured one from the Crystallography Open Database", "slab": {"atoms": 24, "thickness_A": 16.5, "surface_cell": {"a": 3.93, "b": 8.08, "gamma": 90.0}}}, "values": {"surface_energy_J_per_m2": 0.68, "work_function_eV": 4.94, "tensile_surface_stress_averaged_over_directions_N_per_m": 2.5, "outer_atoms_move_out_from_slab_middle_A": {"As": 0.08}, "moment_within_spheres_of_topmost_atoms_μB": {"U": 2.02}, "their_moment_within_spheres_in_the_crystal_μB": {"U": 1.91}}, "ground_state": {"method": "r²SCAN", "program": "dft", "energy_above_hull_meV_per_atom": 0, "magnetic_order": "antiferromagnetic"}, "notes_on_the_results": {"notes": ["Those differ slightly, which adds to the error of any difference between the runs, and can by itself fail a check.", "The remaining notes are on the crystal's structure and ground state.", "The ground state's moments on uranium are the spins alone, without the orbital moments that spin–orbit coupling brings. The real moments on uranium, and their order, may be quite different, and in many such metals they vanish.", "In its magnetic order, a distortion strains the crystal by up to 1.4% and shifts atoms by up to 0.05 Å, which is averaged out in the structure that is given."]}, "run_times": {"this_property": ["The learned potential PET-OMat, first guess at the structure, which DFT may not use (12 atoms): 10 s on 4 vCPUs (AMD EPYC).", "The learned potential PET-OMat, screening and relaxations of candidate slabs, 3 runs (at most 96 atoms): from 28 s (1 face) to 98 s (12 faces) on 16 vCPUs (AMD EPYC), summing to 2.7 min.", "r²SCAN relaxation in a fixed cell, 3 runs (spin-polarised, cell with vacuum): from 58 s (24 atoms, 50 k-points, 5 steps) to 3.9 min (36 atoms, 20 k-points, 11 steps) on 16 vCPUs (AMD EPYC), summing to 6.8 min.", "r²SCAN single point, 6 runs (spin-polarised): from 65 s (12 atoms, 784 k-points) to 3.2 min (36 atoms, 42 k-points, cell with vacuum) on 16 vCPUs (AMD EPYC), summing to 12 min.", "r²SCAN relaxation in a fixed cell (24 atoms, 50 k-points, spin-polarised, cell with vacuum, 6 steps): 26 min on 16 vCPUs (AMD EPYC).", "r²SCAN single point (24 atoms, 98 k-points, spin-polarised, cell with vacuum): 16 min on 16 vCPUs (AMD EPYC).", "Together these used 17 vCPU-hours.", "These runs were for 4 cuts of its faces together."]}}